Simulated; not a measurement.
{"formula": "C4H8MoNO3S2", "space_group": "P2_1", "property": "relaxed structure and formation energy", "method": {"name": "r²SCAN+rVV10", "program": "dft", "known_error": "On molecular and organic crystals with hydrogen in our tests, none with a Hubbard U, it put 14 formation energies 0.1 eV per atom below their measured enthalpies, and made volumes 5% too small, on average. Its competing phases and elements may have used any of our builds. Put on one zero, their energies agreed within 0.13 meV per atom in nine of ten, but about one magnetic run in fifty ended in another state."}, "notes": ["The hull is built from a list of measured and predicted phases of these elements, in the same method. Most of those were relaxed by a learned potential and then loosely by DFT, which in a few left the potential's cell as it was.", "In our tests the cohesive energies of 22 transition metals missed by 0.4 eV per atom on average, and a compound carries its elements' errors in proportion.", "The formation energy leaves out zero-point energy, which matters with so much hydrogen, and in our tests those of compounds rich in N–H bonds lay 0.06 to 0.19 eV per atom below their measured enthalpies.", "The cohesive energy is relative to free atoms, and not to free molecules.", "An organic compound can lie far above the hull and still keep, since its bonds change only over high barriers.", "The groups are judged by their atoms' distances, and leave out bonds to metals.", "A label such as N1 counts that element's sites, in the structure's order.", "Our list of phases has no other structure of this formula, so none was compared.", "In a crystal of molecules, the gap in r²SCAN+rVV10 was typically 35 to 45% narrower than by G₀W₀ in our tests."], "values": {"formation_energy_eV_per_atom": -0.54, "energy_above_hull_meV_per_atom": 185, "cohesive_energy_eV_per_atom": 4.49, "band_gap_eV": 2.8, "gap_is_direct": false, "least_direct_gap_eV": 2.83, "density_g_per_cm3": 2.13, "volume_Å3_per_atom": 11.43, "magnetic_order": "none", "covalent_groups_of_non_metals_per_formula_unit": {"C4H8NO2S": 1}, "dimensions_of_bonding": 0, "is_polar": true, "nearest_neighbours_Å": {"N–H": 1.02, "H–C": 1.09, "C–O": 1.21, "Mo–O": 1.68, "C–S": 1.82, "Mo–S": 2.3}, "neighbours": {"N1 and N2": "2 H at 1.02 to 1.03 Å (106 to 109° apart), 1 C at 1.47 Å and 1 Mo at 2.22 to 2.25 Å (C–N–Mo 113°)", "H1": "1 N at 1.03 Å, facing 1 S at 2.27 Å (N–H···S 150°)", "H2, H4, H5, H6, H7, H8, H9, H10, H11, H12, H14 and H16": "1 C at 1.09 to 1.10 Å", "H3 and H13": "1 N at 1.02 to 1.03 Å, facing 1 O at 1.89 to 1.99 Å (N–H···O 152 to 154°)", "H15": "1 N at 1.02 Å, facing 1 O at 2.26 Å (N–H···O 145°)", "Mo1 and Mo2": "1 O at 1.68 to 1.69 Å, 1 N at 2.22 to 2.25 Å, 3 S at 2.30 to 2.40 Å and 1 Mo at 2.81 Å", "C1 and C7": "3 H at 1.09 Å and 1 O at 1.44 to 1.45 Å", "C2 and C8": "1 H at 1.09 to 1.10 Å, 1 N at 1.47 Å and 2 C at 1.52 Å", "C3 and C6": "2 H at 1.09 Å (108 to 109° apart), 1 C at 1.52 Å and 1 S at 1.82 Å (C–C–S 110 to 111°)", "C4 and C5": "2 O at 1.21 to 1.33 Å (125° apart) and 1 C at 1.52 Å", "O1 and O4": "1 Mo at 1.68 to 1.69 Å", "O2 and O6": "1 C at 1.21 Å", "O3 and O5": "2 C at 1.32 to 1.45 Å (116° apart)", "S1 and S4": "1 C at 1.82 Å and 1 Mo at 2.38 to 2.40 Å (C–S–Mo 104 to 105°)", "S2 and S3": "2 Mo at 2.30 to 2.34 Å (75° apart)"}, "lowest_mixture_of_other_formulas": [{"formula": "H2O", "space_group": "R-3", "share_of_atoms": 0.237, "formation_energy_eV_per_atom": -1.067, "structure_is_from": "the Materials Project"}, {"formula": "(NH4)2CO3·H2O", "space_group": "Pnma", "share_of_atoms": 0.224, "formation_energy_eV_per_atom": -0.855, "structure_is_from": "OQMD"}, {"formula": "C", "share_of_atoms": 0.197}, {"formula": "NH3·H2O", "space_group": "Pbca", "share_of_atoms": 0.184, "formation_energy_eV_per_atom": -0.675}, {"formula": "MoS2", "space_group": "P6_3/mmc", "share_of_atoms": 0.158, "formation_energy_eV_per_atom": -0.991, "structure_is_from": "the Materials Project"}], "energy_above_that_mixture_meV_per_atom": 185}, "structure": {"cell": {"a": 8.871, "b": 5.628, "c": 17.417, "beta": 92.32}, "sites": [["N", "2a", 0.0164, -0.0104, 0.3773], ["N", "2a", 0.441, 0.9732, 0.8897], ["H", "2a", -0.0063, 0.3081, 0.6274], ["H", "2a", 0.0326, 0.2923, 0.9509], ["H", "2a", 0.0578, 0.5495, 0.5838], ["H", "2a", 0.087, 0.8383, 0.9697], ["H", "2a", 0.1244, 0.9884, 0.0593], ["H", "2a", 0.1322, 0.3855, 0.4602], ["H", "2a", 0.2477, 0.9859, 0.3604], ["H", "2a", 0.2138, 0.3437, 0.1735], ["H", "2a", 0.3019, 0.3724, 0.4103], ["H", "2a", 0.2905, 0.9511, 0.6243], ["H", "2a", 0.3256, 0.5792, 0.2102], ["H", "2a", 0.3736, 0.2813, 0.0665], ["H", "2a", 0.3963, 0.9658, 0.9431], ["H", "2a", 0.4196, 0.7503, 0.5828], ["H", "2a", 0.4169, 0.1398, 0.8693], ["H", "2a", 0.4767, 0.0488, 0.6062], ["Mo", "2a", 0.0475, 0.6397, 0.7372], ["Mo", "2a", 0.3237, 0.6832, 0.8211], ["C", "2a", 0.0818, 0.8264, 0.032], ["C", "2a", 0.1707, 0.052, 0.4032], ["C", "2a", 0.1837, 0.3204, 0.4086], ["C", "2a", 0.2115, 0.9366, 0.4801], ["C", "2a", 0.318, 0.6531, 0.0627], ["C", "2a", 0.3289, 0.4093, 0.1798], ["C", "2a", 0.3843, 0.9352, 0.5862], ["C", "2a", 0.3946, 0.4404, 0.1015], ["O", "2a", 0.0649, 0.9673, 0.2111], ["O", "2a", 0.1347, 0.7873, 0.5101], ["O", "2a", 0.1698, 0.6257, 0.0596], ["O", "2a", 0.3126, 0.4958, 0.8965], ["O", "2a", 0.3397, 0.0226, 0.5104], ["O", "2a", 0.3841, 0.8293, 0.0419], ["S", "2a", 0.0885, 0.458, 0.3252], ["S", "2a", 0.1289, 0.9533, 0.8162], ["S", "2a", 0.2714, 0.4518, 0.7121], ["S", "2a", 0.4395, 0.1995, 0.2383]], "relaxed_in": "r²SCAN+rVV10", "before_relaxation": {"source": "a measured one from the Crystallography Open Database", "space_group": "P2_1", "cell": {"a": 9.195, "b": 5.622, "c": 17.437, "beta": 91.68}, "sites": [["N", "2a", 0.007, 0, 0.3757], ["N", "2a", 0.4461, 0.9632, 0.8872], ["H", "2a", 0.0035, 0.3372, 0.6253], ["H", "2a", 0.0112, 0.2825, 0.9528], ["H", "2a", 0.0528, 0.559, 0.5875], ["H", "2a", 0.0915, 0.8062, 0.9751], ["H", "2a", 0.1293, 0.9503, 0.0523], ["H", "2a", 0.1368, 0.3887, 0.4492], ["H", "2a", 0.2242, 0.9972, 0.3561], ["H", "2a", 0.2306, 0.3403, 0.1783], ["H", "2a", 0.279, 0.3736, 0.3983], ["H", "2a", 0.3131, 0.9644, 0.61], ["H", "2a", 0.3288, 0.5583, 0.2085], ["H", "2a", 0.3756, 0.2769, 0.0743], ["H", "2a", 0.4071, 0.9678, 0.9351], ["H", "2a", 0.4079, 0.7651, 0.5691], ["H", "2a", 0.4294, 0.1085, 0.8643], ["H", "2a", 0.4771, 0.0206, 0.5876], ["Mo", "2a", 0.0616, 0.6466, 0.7374], ["Mo", "2a", 0.3315, 0.6819, 0.8176], ["C", "2a", 0.0894, 0.8016, 0.0312], ["C", "2a", 0.16, 0.0593, 0.3968], ["C", "2a", 0.1749, 0.3293, 0.4002], ["C", "2a", 0.2058, 0.9462, 0.4731], ["C", "2a", 0.3203, 0.6343, 0.0634], ["C", "2a", 0.3317, 0.4003, 0.1834], ["C", "2a", 0.3878, 0.9358, 0.5722], ["C", "2a", 0.3947, 0.4258, 0.1043], ["O", "2a", 0.0437, 0.9719, 0.2087], ["O", "2a", 0.1322, 0.8068, 0.5077], ["O", "2a", 0.1763, 0.6026, 0.0596], ["O", "2a", 0.3209, 0.4873, 0.8913], ["O", "2a", 0.3362, 0.0219, 0.4973], ["O", "2a", 0.3819, 0.809, 0.0414], ["S", "2a", 0.0746, 0.4667, 0.3199], ["S", "2a", 0.1449, 0.9553, 0.8165], ["S", "2a", 0.2762, 0.4605, 0.7073], ["S", "2a", 0.4402, 0.1963, 0.2432]]}}, "measured": ["Measured at 93 K: a = 9.195 Å, b = 5.622 Å, c = 17.437 Å and β = 91.68° (Akashi et al., Acta Crystallographica E, 2010; COD 2226014). The relaxed volume is 3.6% smaller. In the measured cell, the relaxed fractional coordinates put every atom but H within 0.25 Å of its measured place, and every H within 0.36 Å. A measured place of H is often rough, above all where it was found with X-rays, which hardly see H and put it too near the atom that it is bonded to."], "notes_on_the_results": {"notes": ["DFT reaches this structure both by itself and after a learned potential has taken the relaxation's first steps. No distortion of lower symmetry was looked for, except any that an order of spins or orbitals brings, so the crystal may be unstable against one.", "Through its 1 N, 1 O and 3 S, each Mo shares an edge with 1 Mo. That count leaves out C.", "The strongest bonds, judged by their lengths, form separate Mo₂C₈O₆N₂H₁₆S₄ groups, and the shortest contact between those is H–O at 1.89 Å. Between atoms other than H it is N–O at 2.84 Å.", "The formation energy is relative to N₂ molecules, H₂ molecules, bcc Mo, graphite, O₂ molecules and orthorhombic S₈.", "No moments survive from a start with parallel spins.", "The band gap is indirect, from the zone-boundary point k = (0, 0.5, 0.5) to Γ. The least direct gap lies at the zone-boundary point k = (0, 0.5, 0.5). Here k is in the reciprocal axes of the conventional cell."]}, "run_times": {"relaxation_and_ground_state": ["The learned potential PET-MAD, first guess at the structure, which DFT may not use (76 atoms): 56 s on 4 vCPUs (AMD EPYC).", "r²SCAN+rVV10 single point, 2 runs (76 atoms, 12 k-points, spin-polarised): 25 to 27 s each on 16 vCPUs (Intel Xeon).", "r²SCAN+rVV10 relaxation, 4 runs (76 atoms): from 42 s (60 k-points, 2 steps) to 94 s (12 k-points, 15 steps) on 16 vCPUs (Intel Xeon), summing to 3.9 min.", "r²SCAN+rVV10 single point with band energies, 2 runs (76 atoms, 12 k-points): 31 s (bands at 12 k-points) and 57 s (bands at 42 k-points) on 16 vCPUs (Intel Xeon).", "Together these used 1.7 vCPU-hours."]}}